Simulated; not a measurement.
{"property": "adsorption energy", "adsorbate": "WF6", "adsorbate_name": "tungsten hexafluoride", "adsorbate_formula": "F6W", "surface": "bare IrO₂(110)", "series": ["Adsorption of WF6 on the bare (110) faces of rutile oxides, changing the metal"], "definition": "The energy of the slab with one adsorbate, less those of the relaxed clean slab and the free adsorbate, so that a negative one means binding. It has no zero-point, thermal or spin–orbit term.", "method": "Plane-wave PAW DFT, with a dipole correction and Gaussian smearing of 0.2 eV, extrapolated to none. r²SCAN+rVV10 relaxed the slabs at a cutoff of 570 eV with a shifted 2×2 mesh, and their energies are single points with a Γ-centred 3×3 mesh. rev-vdW-DF2 and vdW-DF2 each relaxed the lowest structure and its references again, with no search of its own (so a looser form may be lower in it) and with the slab scaled to its own lattice, at 510 eV (570 for vdW-DF2). The free adsorbate is in a box, at Γ with 0.01 eV of smearing. The DFT code's cutoffs are the middle of a smooth edge, and its single points have its search for lower electronic states. The slab's runs have no spin, and that with the adsorbate was tested for a magnetic state.", "slab": "The slab was cut from the bulk crystal, with 3 trilayers. The lowest is held at the bulk's places. Its cell has 72 O and 36 Ir, and one adsorbate on one side, which is 0.83 per nm².", "search": "The learned potential PET-MAD with D3 and another learned potential proposed poses from 240 starts and 48 further moves. DFT took a few steps in 8 trials, and went on to relax 2. The search was for the whole molecule, and didn't look for its reactions, whose products may lie much lower. Starts were put in contact, so a barrier may lie between the gas and a structure here.", "known_errors": "Against 5 measured energies of small molecules on RuO₂, IrO₂ and TiN, r²SCAN+rVV10 failed our check. It missed them by 0.47 eV on average (41% of their mean), mostly binding too strongly. The other methods' errors in the energies were 31% in rev-vdW-DF2, 17% in vdW-DF2 and 36% in RPBE. None of those adsorbates had F or W. Against the RPA on its own structures, on Cu, Ru, Mo and TiN, r²SCAN+rVV10 bound molecules more strongly by 0.42 eV on average (44%, in 38 cases), and atoms and radicals by 0.45 eV (12%, in 17). rev-vdW-DF2 did so by 21% and 13%. In 70 random cases, two searches that were at least as thorough as this one differed by over 0.05 eV in five (by up to 1.2 eV, or about 50%), and in a sixth only one of them found a minimum with the molecule whole. So a lower structure is missed in a few per cent or more. In 25 cases, 1.3 to 2 times the area moved the energy by 0.02 eV on average (1%), and 0.19 at most. On ten metallic faces two more held layers moved CO's and O's energies by 0.06 eV on average (2%), and by 0.13 at most.", "notes": ["This thin slab shears by about 0.2 Å across its rows, which a thick one may not."], "doubts": ["Some of these results are doubtful; see the notes after them."], "adsorption_energy_eV": {"r²SCAN+rVV10": -1.93, "rev-vdW-DF2": null, "vdW-DF2": null}, "why_null": {"rev-vdW-DF2": "It didn't keep this form in that functional. It is split into F5W (bonded to the surface's O) and F (bonded to the surface's Ir). Within the adsorbate 1 W–F bond opened.", "vdW-DF2": "It didn't keep this form in that functional. It is split into F5W (bonded to the surface's O) and F (bonded to the surface's Ir). Within the adsorbate 1 W–F bond opened."}, "in_r²SCAN+rVV10": {"geometry": {"about": "A bond here is a distance within 0.4 Å of the sum of two covalent radii, or 0.3 Å with H.", "binding": "Its W is bonded to 1 O of the surface; 1 of its F is bonded to 1 Ir of the surface.", "bonds_to_the_surface": {"adsorbate W (which had bonds to 6 F) to surface O (which had bonds to 2 Ir)": {"ang": [1.96], "bond_index_ICOBI": [0.77]}, "adsorbate F (which had bonds to 1 W) to surface Ir (which had 5 O among its neighbours)": {"ang": [1.99], "bond_index_ICOBI": [0.37]}}, "height_of_its_lowest_F_over_the_outermost_O_ang": 0.74, "its_most_changed_bonds_free_and_adsorbed_ang": {"W–F": [[1.838, 2.251], [1.838, 1.877], [1.838, 1.863], [1.838, 1.861]]}, "largest_move_in_the_slab_but_for_H_ang": {"O": 0.24}, "shortest_distance_to_its_periodic_images_ang": 7.96}, "parts_of_the_energy_eV": {"straining_the_slab": 0.4, "straining_the_adsorbate": 3.76, "joining_the_two_in_those_shapes": -6.09}, "rVV10's_term_within_the_whole_eV": -0.48, "bader_charges_e": {"net_on_the_adsorbate's_atoms": -0.2, "at_its_closest_bonds_before_and_after": {"adsorbate W (which had bonds to 6 F)": [3.51, 3.41], "surface O (which had bonds to 2 Ir)": [-0.81, -1.04], "adsorbate F (which had bonds to 1 W)": [-0.58, -0.65], "surface Ir (which had 5 O among its neighbours)": [1.64, 1.86]}}, "dipole_of_the_free_adsorbate_debye": 0.0, "work_function_clean_and_covered_eV": [6.08, 6.87], "d_band_centre_of_the_clean_site_from_the_fermi_level_eV": {"Ir": -1.92}, "other_relaxed_structures": [{"binding": "2 of its F are each bonded to 1 Ir of the surface.", "closest_bonds": ["adsorbate F (which had bonds to 1 W) to surface Ir (which had 5 O among its neighbours), 2.11 Å", "adsorbate F (which had bonds to 1 W) to surface Ir (which had 5 O among its neighbours), 2.11 Å"], "energy_from_the_same_zero_eV": -1.55}], "structure": {"about": "In Å, from the slab's nearest atom, with z along the outward normal.", "cell_ang": [[11.395, 0.0, 0.0], [-4.374, 10.522, 0.0], [0.0, 0.0, 30.0]], "adsorbate": ["W 0.29 0.80 1.77", "F 0.36 -0.49 3.10", "F -0.66 2.36 1.35", "F 1.97 0.05 1.47", "F 1.58 2.25 0.63", "F -1.48 0.26 1.98", "F 1.00 1.89 3.07"], "nearest_atoms_of_the_slab": ["O 0.00 0.00 0.00", "Ir 1.66 2.45 -1.34", "O 2.56 -1.93 -0.14", "O -2.75 1.62 -0.15", "O 2.32 0.58 -1.39", "O -0.34 2.34 -1.40", "O 3.64 2.60 -1.26", "O 1.02 4.34 -1.26", "Ir 1.27 -1.04 -1.28", "Ir -1.45 0.75 -1.29", "Ir -0.97 4.21 -1.38", "O 3.44 5.14 -0.13", "O -2.50 -0.90 -1.19", "Ir 4.29 0.71 -1.39"]}}, "orbital_levels_from_the_vacuum_eV": {"about": "An empty level within 1.2 eV of the vacuum is left out.", "r²SCAN+rVV10": {"free_adsorbate": {"highest_filled": -11.17, "lowest_empty": -5.23}}}, "notes_on_the_results": {"doubts": ["It counts as whole, but has 1 W–F bond stretched by over 18%, and so has gone part of the way to a reaction."]}, "runs_below": "They are those on the slab with its adsorbate, and any that ran out of memory. The references' had like inputs, and are left out with their warnings. The first steps were stopped after six on purpose, which the DFT code can call a failure.", "run_times": ["relaxations with a learned potential, and not DFT (115 atoms): 24 s on one shared H100.", "search for poses with the learned potential PET-MAD-S 1.6.0 and D3 (115 atoms): 1,066 s on 16 vCPUs (Intel Xeon).", "r²SCAN+rVV10 first steps from several poses in the DFT code, 2 runs (115 atoms): 1,232 to 1,765 s each on 8 vCPUs (AMD EPYC, Intel Xeon).", "r²SCAN+rVV10 single point (115 atoms): 2,201 s on 32 vCPUs (Intel Xeon).", "r²SCAN+rVV10 single point (115 atoms): 272 s on 16 vCPUs (AMD EPYC).", "rev-vdW-DF2 relaxation (115 atoms): 391 s on 8 vCPUs (Intel Xeon).", "rev-vdW-DF2 single point (115 atoms): 153 s on 16 vCPUs (Intel Xeon).", "vdW-DF2 relaxation (115 atoms): 2,134 s on 8 vCPUs (Intel Xeon).", "vdW-DF2 single point (115 atoms): 176 s on 16 vCPUs (Intel Xeon)."]}